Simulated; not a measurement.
{"material": "amorphous Ge₃₂Ga₉Se₅₉", "family": "chalcogenide glasses", "design": {"Ge": 32, "As": 0, "Sb": 0, "Si": 0, "Ga": 9, "chalcogens": {"Se": 100}}, "nominal_atomic_percent": {"Ge": 32, "Ga": 9, "Se": 59.0}, "method": "A learned potential (a NEP fitted to r²SCAN-D3) cooled 16 melts of about 400 atoms from 1400 K at 0.5 K/ps in LAMMPS. The melts were cooled under 0.1 GPa, which was then released. The densities and neighbours are the potential's, at 300 K, over the 16 that stayed amorphous. The mean coordination counts an atom's neighbours, which lie within 1.18 times the sum of the covalent radii. The neighbours are counted in the same way. The rest are means over small cells, which the potential quenched faster. r²SCAN-D3 in the DFT code relaxed the atoms without spin, in a cell whose volume the potential had set, and HSE06 was run on the result. A gap lies between a cell's highest filled and lowest empty levels at Γ. The gap without tail states leaves about four orbitals per hundred atoms out of each band. The formation energy is from the elements' crystals, with no correction. The quench is many orders of magnitude faster than any real melt's, and the glass has no hydrogen or pores, so a deposited film may be denser or lighter. This composition may crystallise or unmix when it is really melted. In tests r²SCAN-D3 lowered the potential's resting cells by 20 to 75 meV/atom, so the potential's structures are approximate.", "check_against_measurements": {"summary": "This method's density was compared with 44 bulk chalcogenide glasses. It was 5% low on average and 12% low at worst, and a change between any two was off by 4.4% (root mean square). Between like glasses of one series it did no better than keeping the volume of an atom constant. The error follows the composition, for a reason that is unchecked. Ge–As–Se glasses with at most 25% Ge and at least 60% Se were 6 to 10% too light and GeS₂ 12%, while selenides with 33 to 40% Ge were within 2%, glasses with Ga within about 3%, and tellurides 0 to 5% too light. The number density is the same quantity over the known mean mass, so it has the same errors. No deposited film was compared, and nor was any gap, formation energy or coordination number.", "properties": {"density": {"bar": "met", "least_change_taken_as_resolved": "13%"}, "number density": {"bar": "met", "least_change_taken_as_resolved": "13%"}}}, "density_g_per_cm3": {"mean": 4.511, "standard_error": 0.012}, "atoms_per_nm3": {"mean": 35.694, "standard_error": 0.098}, "mean_coordination": {"mean": 2.907, "standard_error": 0.006}, "formation_energy_ev_per_atom": {"mean": -0.265, "standard_error": 0.006}, "r2scan_gap_ev": {"mean": 0.943, "standard_error": 0.108}, "r2scan_gap_without_tail_states_ev": {"mean": 1.625, "standard_error": 0.063}, "hse06_gap_ev": {"mean": 1.345, "standard_error": 0.126}, "hse06_gap_without_tail_states_ev": {"mean": 2.114, "standard_error": 0.059}, "each_glass_density_g_per_cm3": [4.575, 4.468, 4.58, 4.556, 4.506, 4.462, 4.537, 4.51, 4.497, 4.522, 4.429, 4.553, 4.455, 4.464, 4.476, 4.587], "neighbours": {"Ga": {"Ga": {"number": 0.007, "distance_angstrom": 2.821}, "Ge": {"number": 0.042, "distance_angstrom": 2.525}, "Se": {"number": 3.96, "distance_angstrom": 2.443}}, "Ge": {"Ga": {"number": 0.012, "distance_angstrom": 2.525}, "Ge": {"number": 0.298, "distance_angstrom": 2.563}, "Se": {"number": 3.266, "distance_angstrom": 2.467}}, "Se": {"Ga": {"number": 0.604, "distance_angstrom": 2.443}, "Ge": {"number": 1.771, "distance_angstrom": 2.467}}}, "small_cells": {"asked": 6, "relaxed": 6, "with_hse06": 6, "whose_relaxation_ended_early": 0, "with_crystalline_order": 0}, "run_times": ["a learned potential's quench at 0.5 K/ps in LAMMPS, 4 melts to a run, 4 runs (400 atoms): 9,061 to 9,252 s each on 4 vCPUs (AMD EPYC).", "a learned potential's quench of 6 small cells in LAMMPS (82 atoms): 373 s on 4 vCPUs (AMD EPYC).", "r²SCAN-D3 relaxation, 6 runs (77 to 82 atoms): 92 to 329 s each on 16 vCPUs (AMD EPYC, Intel Xeon).", "r²SCAN-D3 single point, 6 runs (77 to 82 atoms): 9 to 16 s each on 16 vCPUs (AMD EPYC).", "HSE06 single point, 6 runs (77 to 82 atoms): 28 to 50 s each on 16 vCPUs (AMD EPYC, Intel Xeon)."]}